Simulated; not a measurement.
{"formula": "Y4MgAg5", "space_group": "P4/mmm", "property": "relaxed structure and formation energy", "method": {"name": "r²SCAN", "program": "dft", "known_error": "On alloys and other crystals with few anions or none in our tests, it missed measured formation enthalpies by 0.05 eV per atom and volumes by 1.5% on average. Its competing phases and elements may have used any of our builds. Put on one zero, their energies agreed within 0.13 meV per atom in nine of ten, but about one magnetic run in fifty ended in another state."}, "notes": ["A learned potential took the relaxation's first steps, and DFT finished it. No distortion of lower symmetry was looked for, except any that an order of spins or orbitals brings, so the crystal may be unstable against one.", "The hull is built from a list of measured and predicted phases of these elements, in the same method. Most of those were relaxed by a learned potential and then loosely by DFT, which in a few left the potential's cell as it was.", "In our tests the cohesive energies of 22 transition metals missed by 0.4 eV per atom on average, and a compound carries its elements' errors in proportion.", "The states at the Fermi level are averaged over about 0.1 eV.", "A label such as Y1 counts that element's sites, in the structure's order.", "The formation energy is relative to hcp Y (ferromagnetic in r²SCAN, unlike the real metal; the moments lower that metal by about 40 meV per Y atom), hcp Mg and fcc Ag.", "Our list of phases has no other structure of this formula, so none was compared."], "values": {"formation_energy_eV_per_atom": -0.285, "energy_above_hull_meV_per_atom": 26, "cohesive_energy_eV_per_atom": 3.54, "band_gap_eV": 0.0, "states_at_fermi_level_per_eV_per_atom": 0.59, "unenhanced_sommerfeld_coefficient_mJ_per_K2_per_mol_of_atoms": 1.4, "density_g_per_cm3": 6.7, "volume_Å3_per_atom": 22.8, "magnetic_order": "none", "dimensions_of_bonding": 3, "is_polar": false, "nearest_neighbours_Å": {"Mg–Ag": 2.96, "Y–Ag": 3.13}, "neighbours": {"Y1": "8 Ag at 3.13 Å, 1 Mg at 3.39 Å and 5 Y (4 at 3.58 and 1 at 3.68 Å)", "Y2": "8 Ag at 3.13 Å and 6 Y (4 at 3.58 and 2 at 3.68 Å)", "Mg": "8 Ag at 2.96 Å and 2 Y at 3.39 Å", "Ag1": "8 Y at 3.13 Å and 6 Ag (4 at 3.58 and 2 at 3.68 Å)", "Ag2": "4 Mg at 2.96 Å, 5 Ag (1 at 3.09 and 4 at 3.58 Å) and 4 Y at 3.13 Å", "Ag3": "8 Y at 3.13 Å and 6 Ag (4 at 3.58, 1 at 3.68 and 1 at 3.69 Å)"}, "shortest_distances_of_other_pairs_Å": {"Mg–Mg": 3.58}, "lowest_mixture_of_other_formulas": [{"formula": "YAg", "space_group": "Pm-3m", "share_of_atoms": 0.6, "formation_energy_eV_per_atom": -0.323, "structure_is_from": "the Materials Project"}, {"formula": "YMgAg2", "space_group": "Fm-3m", "share_of_atoms": 0.4, "formation_energy_eV_per_atom": -0.294, "structure_is_from": "the Materials Project"}], "energy_above_that_mixture_meV_per_atom": 26}, "structure": {"cell": {"a": 3.576, "c": 17.826}, "sites": [["Y", "2g", 0, 0, 0.1904], ["Y", "2g", 0, 0, 0.3967], ["Mg", "1a", 0, 0, 0], ["Ag", "1d", 0.5, 0.5, 0.5], ["Ag", "2h", 0.5, 0.5, 0.0866], ["Ag", "2h", 0.5, 0.5, 0.2935]], "relaxed_in": "r²SCAN", "before_relaxation": {"source": "a calculated one from the Alexandria database", "space_group": "P4/mmm", "cell": {"a": 3.574, "c": 18.152}, "sites": [["Y", "2g", 0, 0, 0.1906], ["Y", "2g", 0, 0, 0.3968], ["Mg", "1a", 0, 0, 0], ["Ag", "1d", 0.5, 0.5, 0.5], ["Ag", "2h", 0.5, 0.5, 0.0873], ["Ag", "2h", 0.5, 0.5, 0.2934]]}}, "notes_on_the_results": {"notes": ["The relaxed crystal is itself among the listed phases, one from Alexandria.", "No lower state came from starting with parallel or opposed spins."]}, "run_times": {"relaxation_and_ground_state": ["The learned potential PET-MAD, first guess at the structure, which DFT may not use (10 atoms): 19 s on 4 vCPUs (Intel Xeon).", "r²SCAN single point, 10 runs (10 atoms): from 10 s (162 k-points, light settings) to 29 s (144 k-points, spin-polarised, light settings) on 4 vCPUs, summing to 3.0 min.", "r²SCAN single point, 2 runs (20 atoms, spin-polarised, light settings): 10 s (72 k-points) and 11 s (81 k-points) on 16 vCPUs (AMD EPYC).", "r²SCAN relaxation (10 atoms, 256 k-points, 4 steps): 13 s on 16 vCPUs (AMD EPYC).", "r²SCAN single point with band energies (10 atoms, 256 k-points, bands at 124 k-points): 12 s on 16 vCPUs (AMD EPYC).", "Together these used 26 vCPU-minutes."]}}